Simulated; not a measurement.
{"film": "amorphous InGaZnO₄ of low density (5.24 g/cm³)", "defect": "an oxygen vacancy", "method": "Plane-wave PAW DFT in VASP 6.6.1, with the potentials In_d, Ga_d_GW, Zn, O and H, at 450 eV, in a periodic amorphous cell of about 72 metal atoms, made self-consistent at the one k-point (¼, ¼, ¼). Each run begins with a rough one in PBEsol, which in a charged cell gives a BRMIX warning, as it starts from neutral atoms. Every run is a single point at a structure that r²SCAN relaxed in our DFT code, in a cell that a learned potential had quenched. A defect's structure is a minimum from a search about one site. It needn't be the lowest there, nor its charge the stable one. The cell has one defect for about 100 O, and a uniform background cancels any charge. Its O are matched to the perfect film's by the least movement, which also names any vacant site, and a distance from the defect is from the nearest of that site and its H. r²SCAN and LAK are meta-GGAs, and HSE06 is a screened hybrid. A hyperfine coupling, as ESR or ENDOR sees it, is between the cell's one unpaired electron and a nucleus, with the atoms at rest, scalar relativity and no spin–orbit coupling. It has an isotropic (Fermi contact) part and a dipolar one, and its principal values include both. The core's polarisation is included for O, and left out for the metals. The nuclear g-factors are 5.586 for ¹H, −0.758 for ¹⁷O, 1.231 for ¹¹⁵In, 1.344 for ⁶⁹Ga and 0.350 for ⁶⁷Zn, from PySCF's table. An atom's spin is that within its own sphere, so the atoms' spins add up to less than one, and H's small sphere holds only about 37% of a neutral H atom's. The spread is the share of the atoms over which the spin lies, by the participation ratio of their spins' sizes. The pattern's standard deviation is that in field of all the ESR lines together, resolved splittings included, from the couplings of all the cell's In, Ga and H, taken as those isotopes, over all directions, at a g of 2 and in a much greater field. It isn't one line's width, and where one nucleus gives most of it, ESR may see separate lines. In, Ga and Zn count as bonded to O within 2.65, 2.35 and 2.5 Å, and to H within 2.45, 2.2 and 2.25, and H to O within 1.3.", "film's_making": "The film is modelled by 8 cubic, periodic and stoichiometric cells of 168 atoms, with no surface and no hydrogen of their own. A learned potential cooled each from a melt, at 10 K/ps from 1,900 to 700 K, in a swollen box that it then released, which left it less dense, with wider voids. r²SCAN relaxed the cells to zero pressure, though a cube keeps a shear stress of about 1 GPa, and aged them: it put a vacancy (neutral, and +2) or a proton at each O, or a hydride beside each metal atom, relaxed, undid that and relaxed again, and kept any form that was over 0.04 eV lower with no O–O or metal–metal bond. A wider search can still find lower ones. A sputtered or ALD film isn't made so, and its structure may differ.", "known_errors": "Such a form is almost never the stable one, and many sites have none. Of about 2,100, 99% lay over the mean of the two neighbouring charges in HSE06, and a neutral H atom by 1.7 to 3.2 eV. In eight small radicals in r²SCAN, each element's largest principal values were on average within 3% of those of PySCF with all electrons. In another, whose spin lies in a p orbital of O, r²SCAN's isotropic part there was 50% too large, and HSE06's 4%. At a Zn with spin in its d shell, the core's term that is left out can exceed the isotropic coupling. In six defects' cells in r²SCAN, four k-points moved the largest isotropic coupling by at most 3%, though in three the gap closed, so a larger cell, which wasn't tried, might not hold the electron so. LAK's and HSE06's values are at r²SCAN's structure, and would differ at their own. No second code has repeated a film.", "lab_check": "Against the largest principal values at ten nuclei, of interstitial Zn in ZnSe, H in CaF₂, muonium in MgO and the radicals ZnH, GaO and InO, HSE06's median miss was 5%, with eight within 30%, which passes our bars of 15% and three quarters. r²SCAN's was 5%, and LAK's 6%. But the only Ga and In among them, in GaO and InO, were 46 and 68% too small in HSE06, 30 and 44% in r²SCAN, and 10 and 12% in LAK. We found no measured coupling of a vacancy, or in a film.", "series": "Hyperfine couplings: oxygen vacancies in amorphous InGaZnO₄ of low density (5.24 g/cm³)", "cell": {"name": "cell 6, site 159", "atoms_with_no_defect": "In24 Ga24 Zn24 O96", "side_Å": 13.49, "film's_density_g/cm³": 5.24}, "charge": "+1", "metals_about_the_vacant_site_in_the_perfect_film": "In2Ga", "atoms_within_4_Å_of_the_defect_or_described_below,_by_their_numbers_in_this_cell,_xyz_in_Å": "the vacant site: 0.00 0.00 0.00; In 19: 2.09 0.23 1.07; O 115: 1.94 1.10 -0.91; In 9: 1.08 -0.47 -2.18; O 79: 2.16 -1.62 0.07; O 154: -2.38 -1.40 -1.01; O 152: 1.01 -0.25 2.79; O 124: 0.26 -2.35 -1.95; O 119: -0.34 0.77 -2.99; O 76: -2.10 -0.97 2.08; O 129: -0.55 -2.97 0.80; Ga 46: -2.20 -2.14 0.64; Ga 44: 0.93 -2.98 -0.36; O 149: 1.72 2.33 1.64; In 5: 1.36 3.18 -0.39; O 159: -0.66 3.51 -0.94; Zn 60: -1.61 -2.25 -2.56; Zn 63: -4.07 -3.78 2.41; In 22: -0.99 -0.29 3.87; In 20: -2.08 -2.90 5.43", "about_this_form": ["A wider search in r²SCAN has since found a lower form at this site and charge."], "electrons": "one more than O²⁻, OH⁻, H⁻ and H₂ need", "spin's_spread": {"r²SCAN": 0.035, "LAK": 0.036, "HSE06": 0.031}, "atom_with_the_most_spin_in_its_sphere": {"r²SCAN": "Ga 46", "LAK": "Ga 46", "HSE06": "Ga 46"}, "nuclei,_which_are_any_H_and_the_atoms_with_the_most_spin_or_contact_density": [{"nucleus": "⁶⁹Ga of atom 46", "neighbours": "O at 1.82, 1.85 and 1.86 Å; nearest metal Zn at 3.05 Å", "from_the_defect_Å": 3.14, "in_the_perfect_film": "O at 1.82, 1.83, 1.85 and 1.87 Å; nearest metal Ga at 3.04 Å", "moved_from_there_Å": 1.35, "spin_in_s,_p_and_d": {"r²SCAN": "0.100 0.103 0.009", "LAK": "0.100 0.099 0.008", "HSE06": "0.105 0.107 0.012"}, "isotropic_coupling_MHz": {"r²SCAN": 1933, "LAK": 1949, "HSE06": 1997}, "principal_values_MHz": {"r²SCAN": [1864, 1867, 2069], "LAK": [1877, 1880, 2090], "HSE06": [1924, 1927, 2139]}}, {"nucleus": "¹⁷O of atom 76", "neighbours_(and_how_many_O_each_metal_has)": "Ga at 1.83 Å (4 O), Ga at 1.86 Å (3 O), In at 2.22 Å (6 O)", "from_the_defect_Å": 3.11, "in_the_perfect_film": "Ga at 1.82 Å (4 O), Ga at 1.85 Å (4 O), In at 2.24 Å (6 O)", "moved_from_there_Å": 0.18, "spin_in_s,_p_and_d": {"r²SCAN": "0.006 0.056 0.000", "LAK": "0.006 0.056 0.000", "HSE06": "0.007 0.055 0.000"}, "isotropic_coupling_MHz": {"r²SCAN": -55.4, "LAK": -56.4, "HSE06": -57.0}, "principal_values_MHz": {"r²SCAN": [-43.6, -44.1, -78.4], "LAK": [-45.6, -45.8, -77.7], "HSE06": [-44.9, -45.7, -80.4]}}, {"nucleus": "⁶⁷Zn of atom 63", "neighbours": "O at 1.85, 1.90 and 2.06 Å; nearest metal Ga at 2.97 Å", "from_the_defect_Å": 6.06, "in_the_perfect_film": "O at 1.80, 1.83 and 2.04 Å; nearest metal In at 2.99 Å", "moved_from_there_Å": 0.54, "spin_in_s,_p_and_d": {"r²SCAN": "0.018 0.028 0.016", "LAK": "0.015 0.027 0.018", "HSE06": "0.020 0.029 0.014"}, "isotropic_coupling_MHz": {"r²SCAN": 80.6, "LAK": 65.9, "HSE06": 83.2}, "principal_values_MHz": {"r²SCAN": [71.7, 77.1, 93.1], "LAK": [56.3, 62.2, 79.2], "HSE06": [74.6, 79.0, 95.8]}}, {"nucleus": "¹⁷O of atom 154", "neighbours_(and_how_many_O_each_metal_has)": "Ga at 1.82 Å (3 O), Ga at 1.87 Å (4 O), Zn at 1.93 Å (4 O)", "from_the_defect_Å": 2.93, "in_the_perfect_film": "Ga at 1.83 Å (4 O), Ga at 1.85 Å (4 O), Zn at 1.94 Å (4 O)", "moved_from_there_Å": 0.05, "spin_in_s,_p_and_d": {"r²SCAN": "0.005 0.054 0.000", "LAK": "0.005 0.059 0.000", "HSE06": "0.005 0.052 0.000"}, "isotropic_coupling_MHz": {"r²SCAN": -41.1, "LAK": -42.9, "HSE06": -39.7}, "principal_values_MHz": {"r²SCAN": [-29.8, -29.9, -63.4], "LAK": [-31.4, -31.9, -65.4], "HSE06": [-28.7, -28.8, -61.5]}}, {"nucleus": "¹¹⁵In of atom 22", "neighbours": "O at 2.10, 2.14, 2.18, 2.20, 2.22 and 2.28 Å; nearest metal Ga at 2.86 Å", "from_the_defect_Å": 4.01, "in_the_perfect_film": "O at 2.09, 2.13, 2.15, 2.22, 2.23 and 2.24 Å; nearest metal Ga at 2.90 Å", "moved_from_there_Å": 0.17, "spin_in_s,_p_and_d": {"r²SCAN": "0.005 0.003 0.001", "LAK": "0.005 0.002 0.001", "HSE06": "0.005 0.003 0.001"}, "isotropic_coupling_MHz": {"r²SCAN": 155, "LAK": 127, "HSE06": 139}, "principal_values_MHz": {"r²SCAN": [152, 152, 162], "LAK": [124, 124, 134], "HSE06": [135, 136, 146]}}, {"nucleus": "¹¹⁵In of atom 20", "neighbours": "O at 2.06, 2.07, 2.16, 2.17 and 2.25 Å; nearest metal Ga at 2.91 Å", "from_the_defect_Å": 6.5, "in_the_perfect_film": "O at 2.07, 2.08, 2.14, 2.17 and 2.25 Å; nearest metal Ga at 2.92 Å", "moved_from_there_Å": 0.08, "spin_in_s,_p_and_d": {"r²SCAN": "0.004 0.002 0.000", "LAK": "0.003 0.002 0.000", "HSE06": "0.004 0.002 0.000"}, "isotropic_coupling_MHz": {"r²SCAN": 113, "LAK": 93, "HSE06": 100}, "principal_values_MHz": {"r²SCAN": [111, 112, 117], "LAK": [91, 91, 97], "HSE06": [98, 98, 104]}}], "ESR_pattern's_standard_deviation_mT": {"whole": {"r²SCAN": 80.0, "LAK": 79.8, "HSE06": 81.9}, "without_the_nucleus_that_adds_most": {"r²SCAN": 20.7, "LAK": 16.8, "HSE06": 18.1}}, "run_times": ["r²SCAN single point with spin, and hyperfine couplings, in VASP (167 atoms): 3,783 s on 16 vCPUs (AMD EPYC).", "LAK single point with spin, and hyperfine couplings, in VASP (167 atoms): 2,519 s on 16 vCPUs (AMD EPYC).", "HSE06 single point with spin, and hyperfine couplings, in VASP (167 atoms): 4,102 s on 32 vCPUs (AMD EPYC)."]}